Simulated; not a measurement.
{"formula": "AgInS2", "space_group": "Pna2_1", "property": "point defect", "of": {"defect": "In on S's site", "site": ["S", "4a", 0.0892, 0.1285, 0.3786]}, "method": {"name": "r²SCAN supercell at one k-point, searched from several starting structures in PBEsol, corrected for its size, and set against HSE06's band edges", "program": "VASP 6.6.1, with our DFT code for the band edges and the permittivity, and pydefect 0.10.1 for the correction", "known_error": "This sort of defect wasn't checked systematically, but donors' levels deeper than 0.1 eV were 0.4 eV from measured ones on average, and anion vacancies' 0.6 eV; formation energies were 0.5 eV off for Schottky and Frenkel pairs, nearly all in halides, and a like calculation of neutral oxygen vacancies was 0.8 eV off."}, "notes": ["The remaining notes are on the crystal's structure and ground state.", "r²SCAN puts Cu's and Ag's filled d levels too high, so such a compound's gap is typically 0.6 to 1.1 eV too narrow, and can close."], "caution": "Some of these results are doubtful; see the notes after them.", "structure": {"cell": {"a": 7.049, "b": 8.297, "c": 6.744}, "sites": [["Ag", "4a", 0.0883, 0.124, 0], ["In", "4a", 0.0771, 0.6258, -0.0046], ["S", "4a", 0.0719, 0.6217, 0.3637], ["S", "4a", 0.0892, 0.1285, 0.3786]], "relaxed_in": "r²SCAN", "starting_structure": "a measured one from the Crystallography Open Database"}, "values": {"host_band_gap_eV": 1.6, "stable_charges": [3, 1, 0], "further_charges_may_be_stable": true, "transition_levels": [{"charges": "+3/+1", "above_valence_band_eV": 0.5, "below_conduction_band_eV": 1.1}, {"charges": "+1/0", "above_valence_band_eV": 1.43, "below_conduction_band_eV": 0.18}], "formation_energy_with_fermi_level_at_valence_band_top_eV": {"+3": 0.65, "+2": 1.52, "+1": 1.65, "0": 3.08, "-1": 4.77}, "formation_energy_with_fermi_level_in_mid_gap_eV": 2.45, "growth_for_these_energies": {"favours_the_defect": "most", "chemical_potentials_from_elements_at_0_K_eV": {"In": -0.94, "S": -0.68}, "in_equilibrium_with": ["elemental Ag", "solid AgIn₅S₈ from the Materials Project"]}, "opposite_growth": {"chemical_potentials_from_elements_at_0_K_eV": {"In": -2.06, "S": 0.0}, "in_equilibrium_with": ["elemental S", "solid AgS₂ (structure by analogy)"], "adds_to_formation_energy_eV": 1.8}, "unpaired_electrons": {"+3": 0, "+1": 0, "0": 1}, "capture_of_a_carrier": {"charge_before": 2, "captures": "hole", "zero_phonon_line_eV": 0.86, "relaxation_energy_eV": 0.24, "mean_phonon_energy_meV": 21, "huang_rhys_factor": null, "classical_barrier_to_nonradiative_capture_eV": 0.4, "emission_peak_if_radiative_eV": 0.62, "emission_width_at_300_K_eV": 0.27}}, "ground_state": {"method": "r²SCAN", "program": "our DFT code", "energy_above_hull_meV_per_atom": 0, "magnetic_order": "none"}, "notes_on_the_results": {"notes": ["Charges from +3 to −3 were calculated, in a supercell of 48 atoms whose images lie 9.8 Å apart. There, at one mean-value k-point, away from Γ, VASP relaxed 21 defect structures with PBEsol, and then, with r²SCAN, the best at each charge that the defect held. A relaxation stops, often at its first step in the second functional, once it is predicted to gain under 4 meV more in the first or 8 meV in the second, and that gain is counted. One that runs out of steps may have up to 50 meV left. The size correction (after Kumagai and Oba) uses a static permittivity of 9.1 to 9.7 by axis. Of two sites it is on the one that is lowest at a charge of −3, by 0.14 eV in PBEsol. Its other charges were started only there, and on another site its levels may differ.", "Aligned by the mean electrostatic potential, HSE06's valence-band top lies 0.47 eV below r²SCAN's, and its conduction-band bottom 0.18 eV above r²SCAN's, whose gap is 0.96 eV with the supercell's settings. Unless it is said below, a deep level stays put while those edges move, so its depth changes by that edge's shift.", "The level (+3/+1) takes more than one electron at once (negative U), and there the charge +2 lies 0.36 eV higher. No negative state was found to be stable in the gap (though the crossing (0/−1) lies only 0.09 eV inside the conduction band).", "At a charge of 0, with one unpaired electron, it has 2 In at 2.80 Å and 2 Ag at 2.83 to 2.90 Å, where S had 2 In at 2.48 Å and 2 Ag at 2.56 Å, and lies 0.6 Å off the site. At a charge of +1, it has 2 Ag at 2.83 Å, 3 S at 3.18 to 3.27 Å and 1 In at 3.24 Å, where S had 2 In at 2.48 Å and 2 Ag at 2.56 Å (of which 1 In is now 3.55 Å away), and lies 1.4 Å off the site, and 2 Ag atoms have moved 0.8 to 0.9 Å away from the defect's site. At a charge of +3, it has 2 Ag at 2.84 to 2.88 Å and 3 S at 3.03 to 3.37 Å, where S had 2 In at 2.48 Å and 2 Ag at 2.56 Å (of which 2 In are now 3.87 to 4.48 Å away), and lies 1.1 Å off the site, and 2 In atoms have moved 0.9 to 1.2 Å away from the defect's site.", "At a charge of +2 the defect can capture a hole from the valence-band top, which frees 0.86 eV. The atoms then move, by 10.1 amu^½ Å in mass-weighted distance, and give 0.24 eV to phonons, so the emission peaks at 0.62 eV. By the forces that set off that motion, the phonons' mean energy is 21 meV, and so the Huang–Rhys factor is 12. That makes the band 0.17 eV wide at half its height in the cold, and 0.27 eV at 300 K. The two states' parabolas cross 0.40 eV up, which is the classical barrier to capture without light. Any error in HSE06's gap passes into these energies. This capture is at the level (+3/+2), 0.86 eV above the valence-band top and 0.74 eV below the conduction-band bottom. That isn't among the levels above, since the state at a charge of +2 misses being stable by 0.36 eV where it comes nearest. In that state, with one unpaired electron and 33% of the atoms' spin on one In, it has 2 S at 2.78 to 3.20 Å and 2 Ag at 2.84 to 2.96 Å, where S had 2 In at 2.48 Å and 2 Ag at 2.56 Å (of which 2 In are now 3.91 to 4.66 Å away), and lies 1.2 Å off the site, and one In atom has moved 1.8 Å away from the defect's site. Stiff modes rule the phonons' mean energy, and far softer ones the atoms' motion, so that Huang–Rhys factor can't be trusted. In our tests in GaN, this method's emission peaks were 0.15 to 0.9 eV too low.", "These further numbers aren't settled. At a charge of 0 the search for a trapped electron found one that is bound by 0.14 eV, but only 16% of it lies on its leading atom. The distortion that traps the electron costs 0.57 eV, so that its light would peak at 0.90 eV.", "With the Fermi level at the valence-band top, the formation energy is 7.35 eV at a charge of −2 and 10.65 eV at −3. By these runs those charges are never stable, and in a larger cell the defect may not keep them.", "The size correction reaches 1.6 eV, so the energy at a charge of +3 is less sure. No charge more positive than +3 was calculated, though it may reach one, so a level may be missing, and the formation energy too high. Only the nearest neighbours are listed, so longer bonds may be left out.", "Another form of this crystal is 1 meV per atom lower, so this one may be unstable to a distortion that this supercell can't hold."]}, "run_times": {"this_property": ["Our DFT code, r²SCAN single point (16 atoms, 36 k-points): 14 s on 4 vCPUs (AMD EPYC).", "Our DFT code, HSE06 single point (16 atoms, 54 k-points): 3.7 min on 16 vCPUs (AMD EPYC).", "Our DFT code, r²SCAN single point with band energies (16 atoms, 54 k-points, bands at 4 k-points): 22 s on 4 vCPUs (AMD EPYC).", "Our DFT code, r²SCAN DFPT Γ-point phonons, permittivity and Born charges with their ground state (16 atoms, 72 k-points, 294-point k-mesh for the density and further k-points of its own for the field's response): 3.9 min on 16 vCPUs (AMD EPYC).", "pydefect, finite-size charge corrections, 29 runs: 2 to 4 s each on 4 vCPUs (AMD EPYC), summing to 64 s.", "Its runs, timed or not, include those on the perfect crystal, and any on an element, but not those behind its hull of competing phases."]}}